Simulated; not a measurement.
{"formula": "Cs2VCl4", "space_group": "I4/mmm", "property": "refractive index and optical absorption", "method": {"name": "r²SCAN+U+rVV10 by independent particles, moved to HSE06's gap, without excitons, local fields, phonons or spin–orbit coupling", "program": "dft", "known_error": "We have no test on magnets, and in our tests on 54 other crystals with direct gaps over 1.2 eV, it missed the refractive index measured below the gap by 3% on average."}, "notes": ["In a magnet one shift for all transitions is crude, and those within an ion's own shell, which colour many such crystals, are missing.", "The onsets share the error of HSE06's gap. In our tests on 44 magnetic insulators of 3d metals, HSE06 missed the measured gap, mostly an edge of absorption, by 0.7 eV on average, and was usually too wide.", "The remaining notes are on the crystal's structure and ground state.", "In our tests on five chlorides and bromides, the gap in r²SCAN with a U was up to 1.5 eV too narrow.", "r²SCAN+U+rVV10 can choose the wrong magnetic order, or give one to a crystal that really has none."], "caution": "Some of these results are doubtful; see the notes after them.", "structure": {"cell": {"a": 5.044, "c": 16.782}, "sites": [["Cs", "4e", 0, 0, 0.3552], ["V", "2a", 0, 0, 0], ["Cl", "4c", 0, 0.5, 0], ["Cl", "4e", 0, 0, 0.1494]], "relaxed_in": "r²SCAN+U+rVV10 (U = 1 eV on V)", "starting_structure": "a calculated one from the Alexandria database"}, "values": {"refractive_index_at_long_wavelengths": 1.7, "electronic_permittivity": 2.89, "refractive_index_at_589_nm": 1.72, "birefringence_at_long_wavelengths": 0.005, "birefringence_at_589_nm": 0.005, "abbe_number": 45, "onset_of_direct_absorption_at_1_per_μm_eV": 5.44, "onset_above_band_gap_eV": 1.38, "onset_of_direct_absorption_at_10_per_μm_eV": 5.63, "direct_absorption_at_589_nm_per_μm": 0, "efficiency_of_an_ideal_solar_cell_0.5_μm_thick_by_direct_absorption_percent": 0.0}, "ground_state": {"method": "r²SCAN+U+rVV10", "program": "dft", "energy_above_hull_meV_per_atom": 23, "magnetic_order": "antiferromagnetic"}, "notes_on_the_results": {"notes": ["Every transition is moved up by 1.10 eV, which makes the least direct gap 4.07 eV, as in HSE06. That is also its band gap.", "The transition across r²SCAN+U+rVV10's least direct gap is forbidden or nearly so: its Kane energy 2|p|²/m is under 0.01 eV. The first transition at that point whose mean Kane energy is 1 eV or more lies 2.16 eV higher.", "Direct absorption that is under 1 per μm, but can still matter in a thick piece, begins at the least direct gap of 4.07 eV.", "The polarisations' onsets lie close together: their spread, from where one reaches 1 per μm to where all do, is 0.07 eV.", "Up to 11 eV, the mean ε₂, smoothed by 0.1 eV, has peaks of 0.70 at 5.7 eV, 0.87 at 6.6 eV, 3.8 at 8.4 eV and 3.8 at 10.3 eV.", "The order of its spins splits polarisations that the given structure makes alike, so the spread of the onsets is unsure, and the birefringence may owe something to that order."]}, "run_times": {"this_property": ["HSE06 single point with band energies (14 atoms, 3×3×3 k-mesh, bands at 5 k-points, spin-polarised): 31 s on 16 vCPUs (Intel Xeon).", "r²SCAN+U+rVV10 single point with independent-particle optics (14 atoms, 120 k-points, 60-point k-mesh for the optics, 144 bands, k·p interpolation between the k-points, spin-polarised): 71 s on 16 vCPUs (Intel Xeon).", "r²SCAN+U+rVV10 single point with independent-particle optics (14 atoms, 120 k-points, 1 k-point for the optics, 42 empty bands, spin-polarised): 36 s on 16 vCPUs (Intel Xeon).", "Together these used 37 vCPU-minutes."]}}